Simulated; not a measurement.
{"formula": "LaCu2Ag", "space_group": "R-3m", "property": "electric field gradients and quadrupole couplings", "method": {"name": "r²SCAN", "program": "dft", "known_error": "In our tests on 74 crystals, 83 quadrupole couplings of various elements lay typically 10% from the measured ones, and within 25% four times in five, though small ones can be far off."}, "notes": ["The gradients are for atoms at rest. Vzz is the tensor's principal value of largest size. A coupling is the size of eQVzz/h, for the isotope's tabulated quadrupole moment Q (Stone, IAEA, INDC(NDS)-0833, 2021)."], "caution": "Some of these results are doubtful; see the notes after them.", "values": {"sites": {"La": {"Vzz_1e21_V_per_m2": -4.07, "asymmetry": 0.0, "isotope": "139La", "quadrupole_coupling_size_MHz": 20.3, "highest_NQR_line_MHz": 4.35}, "Cu": {"Vzz_1e21_V_per_m2": 7.02, "asymmetry": 0.0, "Vzz_axis": "along c (towards a neighbouring La)", "isotope": "63Cu", "quadrupole_coupling_size_MHz": 37.3, "highest_NQR_line_MHz": 18.7}, "Ag": {"Vzz_1e21_V_per_m2": 12.4, "asymmetry": 0.0}}}, "structure": {"cell": {"a": 4.432, "c": 14.274}, "sites": [["La", "3a", 0, 0, 0], ["Cu", "6c", 0, 0, 0.2044], ["Ag", "3b", 0, 0, 0.5]], "relaxed_in": "r²SCAN", "starting_structure": "a calculated one from the Alexandria database"}, "ground_state": {"method": "r²SCAN", "program": "dft", "energy_above_hull_meV_per_atom": 77, "magnetic_order": "none"}, "notes_on_the_results": {"notes": ["By Löwdin's projections, Cu's d orbitals hold 9.75 electrons, and dxy + dx²−y² − (dxz + dyz)/2 − dz² is +0.01, with z along the axis of Vzz. These counts move charge from anions to cations, so they compare only between sites with like neighbours, and to about 0.03 electron. A positive imbalance makes Vzz more positive, but uneven p orbitals, which aren't counted, often outweigh it.", "At La and Ag, a coarser mesh of k-points may change the gradient by up to a quarter, or by 0.04 × 10²¹ V/m² where it is small."]}, "run_times": {"this_property": ["r²SCAN single point with electric field gradients (4 atoms, 12,500 k-points): 46 s on 16 vCPUs (Intel Xeon).", "r²SCAN single point with electric field gradients (4 atoms, 5,400 k-points): 38 s on 4 vCPUs (Intel Xeon).", "r²SCAN single point (4 atoms, 2,700 k-points): 39 s on 4 vCPUs (Intel Xeon).", "Together these used 17 vCPU-minutes."]}}